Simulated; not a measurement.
{"material": "amorphous Sn₅₂Zn₄₈ oxide", "family": "amorphous oxide semiconductors", "design": {"base": "Zn", "second": "Sn", "second_percent": 52, "third": null, "third_percent": 0, "fourth": null, "fourth_percent": 0}, "nominal_atomic_percent": {"O": 60.32, "Sn": 20.63, "Zn": 19.05}, "method": "One cell of this glass, which learned potentials quenched from the melt and DFT then relaxed. One cell's values scatter about the glass's. Springs kept the hot anions from pairing. So fast a quench leaves more disorder than a real glass has, and the composition may really crystallise or unmix. VASP then calculated the cells in r²SCAN+rVV10 at one k-point, without spin. A cell counts as relaxed if no force is over 0.15 eV/Å. A learned potential proposes how the ions follow a strain or a field, and directions in which it slides are pinned. That can leave one cell's modulus a fifth too high. The moduli are Voigt's averages, an upper bound. Neighbours are counted within 1.32 times the cation's usual distance to its three nearest anions, and their means are over the cations. The mean bond length averages each kind of bond's median. The formation energy is from the elements' crystals and molecules, whose runs had their own cutoff and k-meshes, with no correction. The electrons' responses are plain r²SCAN's. ε∞ is from our DFT code, by perturbation theory on a 3×3×3 mesh, with the cells as VASP had relaxed them. The ions' part of κ is VASP's, with Born charges from a finite field at one k-point. The spectrum is VASP's, of independent electrons on a 3×3×3 mesh, with the empty bands raised by HSE06's shift. Tauc's line is fitted where α is 30,000 to 200,000 per cm, and no gap is given where it ends well below the cells' lowest transitions. The index is at 633 nm, from our DFT code's ε∞, with that spectrum's dispersion.", "check_against_measurements": {"summary": "Against measurements on dense films and bulk glasses of oxides and oxynitrides, this method's mean error, and its root-mean-square error in a change, were: density 1% low and 5% (45 cases); Young's modulus 18% low and 21% (29 cases); index 1% high and 3% (34 cases); dielectric constant κ 3% low and 37% (76 cases); Tauc gap 13% low and 23% (31 cases, and 1 with no value). Over amorphous materials of all sorts, they were 1% high and 2% for 50 bond lengths, and 1% high and 13% for 53 coordination numbers. No formation energy or thermal conductivity was compared. Those cases had ε∞ from VASP's finite field at one k-point, so the index and κ with our DFT code's ε∞ haven't been compared with measurements.", "properties": {"density": {"bar": "met", "least_change_taken_as_resolved": "12%"}, "Young's modulus": {"bar": "missed, with an error in a change of 21% (23% among films), against a bar of 11% and 64% for predicting no change", "least_change_taken_as_resolved": "26%"}, "refractive index": {"bar": "missed, with an error in a change of 4.1% among films, against a bar of 3.5% and 19% for predicting no change", "least_change_taken_as_resolved": "7%"}, "dielectric constant κ": {"bar": "missed, with an error in a change of 37% (45% among films), against a bar of 15% and 90% for predicting no change", "least_change_taken_as_resolved": "57%"}, "mean bond length": {"bar": "missed, with an error in a change of 2.7% among films, against a bar of 2% and 22% for predicting no change", "least_change_taken_as_resolved": "4%"}, "mean coordination number": {"bar": "missed, with an error in a change of 13% (15% among films), against a bar of 10% and 69% for predicting no change", "least_change_taken_as_resolved": "17%"}}}, "atoms_in_the_cell": {"O": 59, "Sn": 20, "Zn": 19}, "density_g_per_cm3": 6.164, "youngs_modulus_gpa": 121.008, "mean_coordination": 5.103, "mean_bond_length_angstrom": 2.036, "formation_energy_ev_per_atom": -1.7, "static_dielectric_constant": 13.093, "refractive_index": 2.105, "bulk_modulus_gpa": 105.916, "shear_modulus_gpa": 46.201, "electronic_dielectric_constant": 4.197, "hse06_gap_between_levels_at_gamma_ev": 2.373, "failures": [], "structure_from_the_learned_potential": {"cubic_cell_side_angstrom": 10.72, "positions_angstrom": {"O": [[8.234, 2.943, 4.097], [3.972, 7.928, 0.207], [5.477, 8.902, 8.786], [5.373, 2.557, 4.73], [1.265, 1.078, 2.171], [1.086, 6.58, 2.84], [6.291, 4.714, 2.728], [9.007, 9.678, 0.029], [4.411, 8.716, 5.976], [7.821, 10.44, 7.851], [6.645, 1.689, 2.037], [8.72, 10.25, 2.859], [10.429, 3.812, 6.05], [9.44, 6.837, 0.475], [5.597, 10.2, 3.823], [7.347, 7.689, 3.099], [7.977, 0.362, 5.191], [3.971, 0.265, 1.692], [0.224, 1.033, 10.18], [5.018, 0.63, 6.941], [6.515, 6.682, 10.614], [3.102, 10.598, 9.405], [10.322, 1.26, 7.69], [6.612, 9.483, 1.063], [9.275, 4.692, 8.581], [0.29, 1.346, 4.697], [10.638, 8.63, 6.055], [1.009, 3.724, 2.386], [8.055, 1.369, 10.156], [2.593, 2.085, 7.741], [3.173, 7.692, 8.075], [7.717, 5.444, 5.746], [0.234, 9.546, 8.914], [4.964, 5.781, 4.929], [1.376, 8.68, 1.067], [3.621, 8.391, 2.796], [7.611, 8.247, 5.867], [9.291, 1.978, 1.866], [4.551, 3.762, 7.188], [1.397, 5.961, 0.207], [3.67, 2.855, 2.659], [2.348, 2.811, 10.613], [2.087, 10.144, 7.001], [1.899, 4.61, 8.24], [10.342, 4.082, 0.151], [2.168, 6.382, 5.661], [5.491, 6.254, 7.638], [7.373, 2.865, 7.551], [4.944, 2.385, 9.792], [3.765, 5.548, 2.006], [2.565, 3.421, 5.161], [9.084, 4.95, 2.737], [1.591, 9.361, 4.107], [4.248, 5.145, 10.016], [3.24, 0.863, 4.512], [8.201, 7.297, 8.383], [0.171, 6.733, 7.878], [10.025, 6.413, 4.978], [7.256, 4.094, 0.197]], "Sn": [[3.529, 3.563, 8.952], [4.019, 9.764, 7.747], [7.725, 3.474, 2.046], [3.942, 2.142, 6.127], [0.456, 2.375, 0.85], [1.891, 2.274, 3.667], [7.37, 9.359, 4.22], [0.934, 7.551, 4.594], [9.201, 4.578, 4.75], [7.867, 0.26, 1.093], [9.218, 1.211, 3.881], [9.278, 0.109, 9.069], [4.037, 6.789, 6.349], [9.191, 7.169, 6.703], [2.653, 7.175, 1.495], [1.417, 0.639, 8.563], [0.34, 5.283, 9.25], [10.602, 5.548, 1.584], [4.969, 1.304, 3.179], [4.854, 7.043, 9.409]], "Zn": [[2.07, 10.052, 2.158], [6.825, 2.722, 9.498], [4.844, 9.172, 1.496], [0.766, 10.409, 5.582], [7.662, 7.82, 1.093], [5.576, 5.233, 0.904], [6.647, 6.244, 4.108], [9.372, 3.017, 7.561], [6.979, 1.085, 6.761], [10.572, 8.573, 10.715], [3.911, 1.091, 10.703], [3.715, 9.509, 4.382], [2.923, 4.068, 1.212], [1.486, 4.564, 6.318], [6.35, 4.508, 6.869], [1.265, 8.312, 7.792], [4.501, 4.366, 3.716], [7.052, 8.715, 7.768], [8.089, 5.801, 9.753]]}}, "structure_relaxed_by_dft": {"cubic_cell_side_angstrom": 10.71, "positions_angstrom": {"O": [[8.21, 2.942, 4.097], [3.974, 7.927, 0.219], [5.471, 8.904, 8.79], [5.375, 2.558, 4.731], [1.258, 1.08, 2.167], [1.089, 6.575, 2.84], [6.286, 4.71, 2.729], [9.017, 9.672, 0.044], [4.417, 8.708, 5.974], [7.805, 10.434, 7.859], [6.639, 1.684, 2.039], [8.711, 10.245, 2.865], [10.426, 3.796, 6.027], [9.446, 6.826, 0.473], [5.591, 10.192, 3.822], [7.357, 7.691, 3.09], [7.972, 0.365, 5.198], [3.961, 0.257, 1.699], [0.218, 1.046, 10.15], [5.009, 0.633, 6.928], [6.512, 6.677, 10.603], [3.097, 10.588, 9.399], [10.315, 1.243, 7.659], [6.605, 9.483, 1.04], [9.268, 4.674, 8.563], [0.284, 1.352, 4.683], [10.608, 8.625, 6.046], [1.006, 3.726, 2.387], [8.05, 1.367, 10.143], [2.59, 2.079, 7.731], [3.171, 7.672, 8.079], [7.723, 5.454, 5.747], [0.236, 9.528, 8.902], [4.972, 5.768, 4.937], [1.38, 8.675, 1.064], [3.621, 8.366, 2.816], [7.604, 8.243, 5.864], [9.283, 1.978, 1.866], [4.534, 3.778, 7.18], [1.409, 5.944, 0.211], [3.665, 2.85, 2.648], [2.345, 2.794, 10.603], [2.09, 10.127, 6.988], [1.889, 4.593, 8.238], [10.33, 4.075, 0.151], [2.175, 6.392, 5.658], [5.504, 6.256, 7.642], [7.362, 2.871, 7.533], [4.936, 2.377, 9.774], [3.768, 5.543, 2.011], [2.564, 3.433, 5.15], [9.08, 4.934, 2.728], [1.571, 9.365, 4.1], [4.239, 5.141, 10.009], [3.23, 0.867, 4.512], [8.209, 7.294, 8.383], [0.173, 6.713, 7.859], [10.026, 6.399, 4.962], [7.246, 4.093, 0.188]], "Sn": [[3.524, 3.56, 8.945], [4.018, 9.761, 7.745], [7.714, 3.472, 2.035], [3.934, 2.151, 6.121], [0.449, 2.369, 0.847], [1.887, 2.277, 3.662], [7.358, 9.355, 4.222], [0.933, 7.55, 4.587], [9.188, 4.572, 4.742], [7.866, 0.261, 1.09], [9.2, 1.22, 3.883], [9.276, 0.1, 9.062], [4.045, 6.782, 6.352], [9.177, 7.151, 6.688], [2.654, 7.168, 1.497], [1.416, 0.63, 8.547], [0.334, 5.28, 9.246], [10.601, 5.535, 1.589], [4.964, 1.305, 3.178], [4.849, 7.042, 9.409]], "Zn": [[2.067, 10.044, 2.166], [6.817, 2.72, 9.477], [4.853, 9.16, 1.523], [0.74, 10.41, 5.59], [7.667, 7.819, 1.076], [5.567, 5.238, 0.911], [6.638, 6.248, 4.089], [9.366, 2.998, 7.543], [6.963, 1.086, 6.763], [10.57, 8.545, 10.701], [3.892, 1.098, 10.707], [3.693, 9.507, 4.392], [2.925, 4.068, 1.203], [1.482, 4.574, 6.311], [6.345, 4.518, 6.857], [1.267, 8.291, 7.776], [4.494, 4.359, 3.716], [7.043, 8.701, 7.768], [8.07, 5.772, 9.735]]}}, "run_times": ["melt and quench on the learned potential PET-MAD-S 1.6, 3 runs (101 atoms): 8,830 to 10,405 s each on 4 vCPUs (AMD EPYC).", "r²SCAN response to a field in our DFT code, 4 runs (98 to 101 atoms): 26 to 30 s each on one H100."]}